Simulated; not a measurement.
{"material": "amorphous Si₂N₂O", "defect": "Ba in place of Si", "method": "These results are calculated by density functional theory, in the hybrid HSE06 unless a key names another functional. The film is modelled by 6 periodic cells, with no surface, which were chosen from 32 for a low energy, a wide gap and few dangling bonds. First the learned potential PET-MAD-S 1.6 quenched 1 from the melt at about 60 K/ps, with springs to keep hot anions from pairing; learned NEP potentials quenched 5 from the melt at about 4 K/ps and a chosen density, with springs against gas molecules, and the learned PET-MAD-S 1.6 annealed those. r²SCAN then aged each by keeping whichever of over 100 local disturbances lowered it, and r²SCAN+rVV10 relaxed it to zero stress. Plain r²SCAN then relaxed its atoms once more. Each site is a random Si atom of a cell. The film only relaxes about the defect, and isn't melted or annealed with it, so an impurity that was there during growth may be bonded otherwise. Our plane-wave PAW DFT code relaxed each charge at fixed volume and spin, first in r²SCAN (500 eV) from distorted starts and from the neighbouring charges' structures, and then in HSE06 (450 eV) from the best of those, at the k-point (¼, ¼, ¼), with Γ too for the band edges. Spin–orbit coupling and zero-point motion are left out. Charged cells have Kumagai and Oba's correction, and vertical levels that of Gake et al., both in our own code, with the film's dielectric constants from perturbation theory in r²SCAN, at Γ in one to three of its cells. A carrier that is trapped away from the defect gets a point charge of its own, even in a neutral cell. Where such a neutral has one pair and no spin, the defect's point charge is shifted by the dipole of the ions' moves. With a distant carrier the correction is rough, and can be off by more than the error stated below.", "known_error": "In our tests, mostly on vacancies, H and main-group guests in oxides and nitrides, a site's thermodynamic level in HSE06 moved by 0.05 eV in VASP at the same structures (root mean square), by 0.2 in a cell four times as large, and by 0.2 with 60% more starts, which moved a mean of six sites by 0.1. Most hardly moved, and a few by 1 eV or more. Those starts moved HSE06's vertical levels by 0.4 eV, and formation energies in both HSE06 and r²SCAN by 0.2, apart from two sites in Si₃N₄. Where we compared them, HSE06's gaps of such cells lay from about 1.5 eV under measured ones (SiO₂ and AlN) to about 1 over (Nb₂O₅), so whether a level near an edge is in a real film's gap isn't settled.", "check_against_measurements": "We found no measured level of an identified defect in an amorphous nitride. In HSE06, eleven vertical levels in amorphous oxides were 0.9 eV from measured absorption, photoemission and detrapping energies (root mean square), which misses our bar of 0.6, though an absorption also has the attraction that these leave out. The error in a change was 1.2 eV, against 2.1 for predicting none. HSE06's thermodynamic levels in two silicate glasses failed against redox potentials in melts: under 80% of pairs were in order, and changes were worse than predicting none. A melt compensates each charge and these cells don't, and the errors follow the defect's charge, by about 1 eV for each unit.", "definitions": "A level is the Fermi level at which two relaxed charges are equal in energy, whatever barrier lies between them. A vertical level keeps the atoms of its first charge, and has no attraction between electron and hole. Each method's edges are its own highest filled and lowest empty levels of the same cell with nothing added. They can be tail states, and they and the film's own traps can lie on the miscoordinated atoms that a fast quench leaves. U is the level at which a charge gains an electron less that at which it loses one. It is given only at sites where every carrier is on or beside the defect, and the spin on the Ba changes in both steps with no bond between anions made or broken, so its mean needn't be the difference of the mean levels. A carrier counts as spread if under about half of it lies in a sphere of 15 atoms' volume. So small a cell can't hold a shallow, hydrogen-like state. A state with no unpaired electron is spin-restricted. Each method has its own state of each charge, which is the lowest that it found before any correction, except that one with a spread carrier has to be 0.7 eV lower to count, and one with a carrier trapped elsewhere 0.5 eV. Charges that weren't tried can be lower, as the film itself can trap further carriers. A bond is any contact within 0.45 Å of the covalent radii's sum that no third atom bridges at over 80°. But two cations, or two anions, that have two N or O neighbours in common count as bonded only if they share a filled orbital near the gap. Formation energies have the Fermi level at the method's own valence edge, and exchange atoms with bcc Ba and Si. They leave out what the glass itself gained, where undoing the defect shows a gain. If the Ba held all the change, its formal valence would be the charge plus 4. An atom's spin or share is that in its Voronoi cell. Where a state lists contacts between the film's cations, two that have an N or O neighbour in common appear only if they share a filled orbital near the gap. A real bond can be missing from that list.", "charges_tried": ["0", "−1", "−2"], "site": "3 of 6", "place_angstrom": [9.56, 8.53, 10.86], "bonds_of_the_Si_that_was_there_in_r2scan": "N at 1.72, N at 1.75, N at 1.75, N at 1.76 Å", "the_host_cells_atoms_by_number_of_bonds_in_r2scan": {"N": {"2": 1, "3": 42, "4": 1}, "O": {"2": 22}, "Si": {"4": 44}}, "structure_before_relaxing_made_from_the_r2scan_host": {"lattice_angstrom": [[10.882, 0.043, 0.028], [0.043, 10.531, -0.112], [0.028, -0.112, 10.928]], "positions_angstrom": {"N1": [3.54, 1.75, 7.59], "N2": [4.37, 1.35, 4.31], "N3": [6.91, 5.54, 5.62], "N4": [8.77, 7.48, 9.7], "N5": [7.25, 0.51, 3.97], "N6": [9.35, 7.92, 1.51], "N7": [2.83, 6.59, 3.69], "N8": [6.58, 8.0, 3.61], "N9": [4.87, 3.47, 5.88], "N10": [1.33, 0.74, 10.61], "N11": [2.66, 8.43, 6.0], "N12": [3.5, 10.51, 1.54], "N13": [9.22, 5.3, 0.28], "N14": [0.47, 10.29, 5.78], "N15": [8.69, 10.05, 10.65], "N16": [6.85, 6.48, 1.31], "N17": [10.92, 7.11, 3.71], "N18": [3.89, 5.09, 1.37], "N19": [2.04, 6.16, 10.32], "N20": [1.95, 9.88, 8.11], "N21": [6.34, 1.31, 6.62], "N22": [5.47, 5.63, 9.98], "N23": [1.88, 7.98, 1.6], "N24": [10.77, 5.55, 8.6], "N25": [2.93, 4.0, 3.85], "N26": [4.69, 7.68, 1.34], "N27": [8.09, 1.67, 8.77], "N28": [4.8, 7.43, 5.56], "N29": [6.72, 2.89, 4.08], "N30": [7.58, 9.65, 8.17], "N31": [2.05, 2.85, 5.73], "N32": [10.25, -0.04, 8.55], "N33": [5.35, 5.42, 3.75], "N34": [8.02, 5.11, 8.52], "N35": [9.54, 5.86, 6.01], "N36": [0.86, 2.49, 1.92], "N37": [0.3, 8.65, 10.29], "N38": [3.69, 9.12, 3.49], "N39": [1.55, 3.73, 10.6], "N40": [7.3, 3.44, 10.73], "N41": [10.88, 4.27, 4.09], "N42": [4.73, 9.72, 7.41], "N43": [5.84, 3.13, 8.7], "N44": [8.96, 3.05, 2.29], "O45": [6.29, 0.71, 10.39], "O46": [0.34, 7.77, 7.07], "O47": [1.95, 0.72, 3.89], "O48": [6.03, 8.27, 9.91], "O49": [2.86, 8.91, 10.51], "O50": [10.34, 1.63, 4.09], "O51": [3.95, 7.26, 8.25], "O52": [1.28, 5.48, 6.0], "O53": [9.19, 1.22, 6.46], "O54": [0.64, 2.01, 7.7], "O55": [7.22, 1.41, 1.57], "O56": [8.78, 5.78, 3.1], "O57": [8.95, 8.87, 4.18], "O58": [8.04, 3.49, 6.53], "O59": [10.03, 2.57, 10.71], "O60": [1.28, 5.42, 1.89], "O61": [6.84, 9.31, 5.75], "O62": [6.55, 7.17, 7.9], "O63": [6.74, 9.43, 1.44], "O64": [3.84, 0.51, 9.84], "O65": [0.08, 9.72, 2.98], "O66": [2.2, 4.15, 8.12], "Si67": [9.97, 5.73, 4.25], "Si68": [1.35, 4.88, 9.32], "Si69": [1.69, 7.78, 10.83], "Si70": [1.44, 6.79, 2.74], "Si71": [4.1, 8.18, 6.9], "Si72": [7.39, 8.16, 8.93], "Si73": [6.05, 1.45, 4.75], "Si74": [6.26, 7.97, 1.94], "Si75": [8.14, 5.13, 6.73], "Si76": [8.88, 3.58, 0.58], "Si77": [2.27, 5.05, 0.65], "Si78": [10.57, 2.9, 3.01], "Si79": [2.83, 0.15, 0.1], "Si80": [5.19, 6.1, 0.76], "Si81": [2.08, 2.7, 7.38], "Si82": [3.43, 8.73, 1.81], "Si83": [6.05, 4.27, 4.82], "Si84": [6.04, 6.73, 4.68], "Si85": [7.97, 2.02, 7.12], "Si86": [0.76, 10.09, 9.39], "Si87": [3.78, 5.25, 3.12], "Si88": [1.28, 9.05, 6.69], "Si89": [0.08, 6.16, 6.92], "Si90": [3.43, 7.88, 4.6], "Si91": [3.47, 0.17, 8.29], "Si92": [5.33, 7.04, 9.05], "Si93": [7.73, 2.02, 2.98], "Si94": [10.62, 0.82, 7.11], "Si95": [6.78, 2.12, 9.77], "Si96": [1.5, 4.24, 4.89], "Si97": [6.36, 10.09, 7.05], "Si98": [6.67, 4.49, 9.46], "Si99": [7.17, 0.12, 0.64], "Si100": [3.39, 0.25, 3.37], "Si101": [0.43, 0.3, 4.22], "Si102": [3.54, 2.79, 4.89], "Si103": [10.03, 8.44, 3.06], "Si104": [8.55, 6.32, 1.54], "Si105": [0.7, 2.42, 0.31], "Si106": [5.05, 2.54, 7.3], "Si107": [9.27, 5.8, 9.52], "Si108": [8.68, 0.1, 9.11], "Si109": [7.42, 9.37, 4.25], "Ba110": [9.56, 8.53, 10.86]}}, "gap_in_hse06_ev": 4.23, "gap_in_r2scan_ev": 3.28, "levels": [{"charges": "0/−1", "above_valence_edge_in_hse06_ev": 0.69, "below_conduction_edge_in_hse06_ev": 3.55, "above_valence_edge_in_r2scan_ev": -0.12, "notes_on_hse06": ["Here a carrier lies mainly on the film's atoms beyond the defect's first neighbours at charge 0 and −1, in a trap that the film has anyway or that the defect made."]}, {"charges": "−1/−2", "above_valence_edge_in_hse06_ev": 1.19, "below_conduction_edge_in_hse06_ev": 3.05, "above_valence_edge_in_r2scan_ev": 0.6, "notes_on_hse06": ["Here a carrier lies mainly on the film's atoms beyond the defect's first neighbours at charge −1, in a trap that the film has anyway or that the defect made."]}], "states_in_hse06": [{"charge": "0", "unpaired_electrons": 0, "carriers": "some trapped elsewhere in the film", "lowest_of_the_charges_tried_at_fermi_levels": "below 0.69 eV", "formation_energy_in_r2scan_ev": 4.84, "correction_included_in_hse06_ev": 0.01, "bonds_of_the_added_Ba": "O at 2.54, N at 2.68, N at 2.73, N at 2.73, N at 2.77, O at 2.80, N at 3.12 Å", "new_bonds_between_anions": ["N4–N34 at 1.54 Å"], "trapped_pairs": [{"what": "two holes, in a new bond", "mainly_on": [{"atom": "N4", "from_the_added_atom_angstrom": 4.7, "bonds": "N at 1.54, Si at 1.68, Si at 1.77 Å"}, {"atom": "N34", "from_the_added_atom_angstrom": 6.2, "bonds": "N at 1.54, Si at 1.87, Si at 1.87, Si at 1.93 Å"}]}], "other_minima": [{"uncorrected_energy_over_this_in_hse06_ev": 0.27, "unpaired_electrons": 2}, {"uncorrected_energy_over_this_in_hse06_ev": 0.63, "unpaired_electrons": 2}], "unpaired_electrons_tried_in_either_method": [0, 2], "starts": {"HSE06": 6, "r²SCAN": 29}, "largest_force_ev_per_angstrom": 0.013, "relaxed_positions_of_atoms_that_moved_over_0.15_angstrom": {"N4": [8.37, 6.93, 9.14], "N6": [9.15, 7.97, 1.96], "N13": [9.33, 5.4, 0.39], "N15": [8.13, 9.63, 10.23], "N17": [10.92, 6.97, 3.85], "N30": [7.59, 9.58, 7.81], "N34": [7.99, 5.55, 8.58], "N36": [0.8, 2.33, 1.86], "N37": [0.4, 8.51, 10.07], "N40": [7.39, 3.56, 10.69], "O45": [6.08, 0.98, 10.55], "O48": [5.87, 8.37, 9.9], "O49": [2.96, 8.87, 10.68], "O50": [10.3, 1.51, 4.0], "O51": [3.81, 7.31, 8.24], "O53": [9.28, 1.47, 6.54], "O54": [0.74, 2.06, 7.81], "O55": [7.7, 1.15, 1.39], "O56": [8.75, 5.61, 3.19], "O57": [8.86, 8.82, 4.59], "O58": [8.0, 3.64, 6.84], "O61": [6.38, 9.58, 5.46], "O62": [6.32, 7.33, 7.87], "O63": [6.47, 9.52, 1.45], "O65": [0.06, 9.51, 3.35], "Si72": [7.29, 8.33, 8.99], "Si86": [0.76, 9.95, 9.31], "Si92": [5.2, 7.13, 9.04], "Si94": [10.66, 0.92, 7.23], "Si97": [6.28, 10.15, 6.93], "Si98": [6.64, 4.64, 9.5], "Si99": [6.96, 0.0, 0.46], "Si101": [0.44, 0.27, 4.37], "Si103": [9.89, 8.27, 3.43], "Si104": [8.54, 6.41, 1.71], "Si107": [9.55, 5.87, 9.68], "Si108": [8.56, -0.03, 8.95], "Ba110": [10.19, 10.18, 12.0]}}, {"charge": "−1", "unpaired_electrons": 1, "carriers": "some trapped elsewhere in the film", "lowest_of_the_charges_tried_at_fermi_levels": "above 0.69 eV and below 1.19 eV", "formation_energy_in_r2scan_ev": 4.73, "correction_included_in_hse06_ev": 0.15, "bonds_of_the_added_Ba": "O at 2.55, N at 2.67, N at 2.71, N at 2.72, N at 2.75, O at 2.92, N at 3.09, O at 3.26 Å", "atoms_with_most_spin": [{"atom": "N4", "spin": 0.8, "from_the_added_atom_angstrom": 4.1, "bonds": "Si at 1.68, Si at 1.70 Å"}], "unpaired_electrons_tried_in_either_method": [1], "starts": {"HSE06": 4, "r²SCAN": 12}, "largest_force_ev_per_angstrom": 0.01, "relaxed_positions_of_atoms_that_moved_over_0.15_angstrom": {"N4": [8.77, 7.41, 9.39], "N6": [9.17, 7.95, 1.93], "N15": [8.17, 9.82, 10.3], "N17": [10.92, 6.95, 3.85], "N30": [7.6, 9.69, 7.89], "N36": [0.79, 2.33, 1.87], "N37": [0.4, 8.57, 10.11], "O45": [6.03, 0.95, 10.52], "O48": [5.97, 8.41, 9.93], "O49": [2.97, 8.86, 10.7], "O50": [10.31, 1.5, 4.01], "O53": [9.26, 1.41, 6.53], "O55": [7.56, 1.23, 1.44], "O56": [8.75, 5.61, 3.16], "O57": [8.88, 8.83, 4.57], "O61": [6.46, 9.49, 5.54], "O62": [6.6, 7.32, 7.98], "O63": [6.48, 9.52, 1.47], "O65": [0.07, 9.49, 3.35], "Si67": [9.95, 5.57, 4.28], "Si72": [7.45, 8.43, 9.09], "Si99": [6.92, 0.06, 0.49], "Si101": [0.44, 0.25, 4.37], "Si103": [9.9, 8.25, 3.41], "Si108": [8.57, 0.09, 9.0], "Ba110": [10.17, 10.22, 12.03]}}, {"charge": "−2", "unpaired_electrons": 0, "lowest_of_the_charges_tried_at_fermi_levels": "above 1.19 eV", "formation_energy_in_r2scan_ev": 5.33, "correction_included_in_hse06_ev": 0.46, "bonds_of_the_added_Ba": "N at 2.45, O at 2.54, N at 2.67, N at 2.71, N at 2.73, N at 3.05, O at 3.17, N at 3.28 Å", "unpaired_electrons_tried_in_either_method": [0], "starts": {"HSE06": 2, "r²SCAN": 9}, "largest_force_ev_per_angstrom": 0.02, "relaxed_positions_of_atoms_that_moved_over_0.15_angstrom": {"N4": [8.8, 7.51, 9.53], "N6": [9.19, 7.9, 1.98], "N14": [0.47, 10.32, 5.94], "N15": [8.39, 10.54, 10.71], "N17": [10.93, 6.86, 3.85], "N36": [0.78, 2.31, 1.85], "N37": [0.5, 8.58, 10.11], "N41": [10.85, 4.04, 4.09], "N44": [8.92, 2.85, 2.19], "O45": [5.99, 0.92, 10.37], "O49": [3.04, 8.85, 10.73], "O50": [10.31, 1.39, 3.97], "O53": [9.26, 1.37, 6.48], "O55": [6.69, 1.55, 1.67], "O56": [8.75, 5.51, 3.13], "O57": [8.93, 8.79, 4.59], "O61": [6.68, 9.38, 5.73], "O63": [6.55, 9.55, 1.42], "O65": [0.17, 9.36, 3.45], "Si67": [9.94, 5.49, 4.26], "Si78": [10.52, 2.73, 2.97], "Si93": [7.58, 2.02, 2.92], "Si99": [6.86, 0.3, 0.62], "Si101": [0.46, 0.18, 4.4], "Si103": [9.92, 8.18, 3.45], "Ba110": [10.36, 10.11, 12.1]}}]}